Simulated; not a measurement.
{"material": "amorphous SiO₂/largely crystalline HfO₂ with an oxide layer of 50% Ag and 50% Ge", "family": "dipole layers between amorphous silica and largely crystalline hafnia", "design": {"dopant": "Ag", "codopant": "Ge", "share": 50}, "added_cations_1e14_per_cm2": {"Ag": 3.63, "Ge": 3.63}, "method": "Learned potentials made this structure. NEP89 quenched the two films, and PET-MAD relaxed them, and then, with every mass set to 25 u, melted the middle of the stack at 5000 K, held it at 3200 K for 4.5 ps, cooled it to 1400 K in 9 ps and then to 100 K, and relaxed it. r²SCAN at 500 eV (PAW, Γ point, dipole correction) then relaxed it for up to 12 steps, towards 0.12 eV/Å. Atoms tagged 0 stayed where the potentials put them, and those tagged 2 moved as one body. The undoped stacks' and crystalline oxides' values were calculated beforehand in the DFT code, with the same PAW files. A threshold shift is the vacuum step of a blank, which is the same stack with a layer of HfO₂, less this stack's.", "check_against_measurements": "This method missed its check: for six elements, differences between mean shifts were 0.32 V off, where 0.25 was allowed and predicting no change gives 0.44. That supports a large change's direction, and not its size. The other quantities are unchecked. No measured shift was compared for Ag. No measured shift was compared for Ge.", "limits": "There is no silicon channel, gate metal or fixed charge, and the layer was put at the interface by hand. The potentials have no explicit long-range electrostatics. PET-MAD's energies favour large dipoles more than r²SCAN's do, so it probably exaggerates differences between layers. The slab's free faces can set its gap. The melt's height is fixed by an assumed volume for each oxide, which the added thickness mostly repeats.", "note": "This is one small glass. Its step scatters from glass to glass by 0.6 to 1.2 V, depending on the layer, so only the mean of many is a prediction. A state's shares are as the DFT code divides it among the atoms, and another division would give other shares.", "zero_of_the_shifts": "The blank only adds HfO₂ to HfO₂, which should shift nothing, yet its vacuum step lies 0.26 ± 0.05 V from that of the stack with no layer, for an unknown cause. So the zero of these shifts is unsure by about that much, and those from the blank were mostly more negative than the measured ones.", "threshold_shift_of_all_cells_V": {"mean": -0.768, "standard_error": 0.079, "cells": 123, "mean_from_the_stack_with_no_layer": -0.512}, "r2SCAN": {"vacuum_step_hafnia_less_silica_eV": -1.264, "slab_gap_eV": 2.344, "highest_filled_state_shares": {"O": 0.38, "Si": 0.0, "Hf": 0.03, "Ge": 0.0, "Ag": 0.59}, "lowest_empty_state_shares": {"O": 0.5, "Si": 0.02, "Hf": 0.04, "Ge": 0.11, "Ag": 0.32}, "threshold_shift_V": -0.594, "largest_force_left_eV_per_angstrom": 0.457, "dopants": {"Ag": {"effective_coordination_number": 3.59, "oxygen_bond_angstrom": 2.404, "share_of_its_oxygens_on_Si": 0.33, "share_of_its_oxygens_on_Hf": 0.67}, "Ge": {"effective_coordination_number": 3.88, "oxygen_bond_angstrom": 1.773, "share_of_its_oxygens_on_Si": 0.08, "share_of_its_oxygens_on_Hf": 0.77}}, "Si_O_Si_bridges": 48, "oxygens_on_one_Si": 1, "O_O_bonds": 0}, "structure_from_the_learned_potentials": {"cell_angstrom": [10.5, 10.5, 29.0], "elements": "O O Si O Si O O O O O Si Si O O O O O O O Si O O Si O O O O O Si O O O O Si O Si O Si O O Si O O O Si O O O Si O Si Si Si Si Si O O O O O O O O O Si Si Si Si O Si O Si Hf O O O Hf Hf O O O O O O Hf Hf O O O O O O O O O O O O O O O Hf Hf O O Hf Hf O O Hf Hf O O O Hf O O Hf Hf Hf O Hf O O O O O Hf O O Hf Hf O Hf O O O O Hf Hf O O Hf Hf Ge O O Ag O O Ge Ag O Ag O O Ge Ge Ag O O O", "tags": "000100110111100000111011001101010000010101100100101111111100111110000000112212212121222121111221222222112111122221221122112121122211211112121112111111111111111111", "positions_angstrom": [[3.497, 2.172, 6.342], [4.709, 10.22, 8.669], [0.591, 2.062, 8.704], [7.454, 2.563, 9.384], [2.102, 1.363, 6.352], [1.678, 7.81, 5.244], [0.647, 2.07, 10.327], [3.581, 3.772, 12.21], [9.574, 1.588, 8.36], [8.589, 0.457, 10.561], [6.962, 4.022, 9.803], [9.523, 5.161, 11.397], [5.691, 3.881, 10.78], [1.025, 2.388, 5.687], [9.637, 4.157, 6.435], [4.038, 8.484, 5.896], [7.383, 0.137, 8.311], [5.687, 0.768, 6.502], [4.778, 7.889, 10.896], [4.572, 4.847, 11.453], [10.333, 5.947, 10.232], [10.448, 8.305, 8.977], [4.638, 1.027, 9.659], [8.153, 4.644, 10.71], [1.365, 6.654, 7.625], [8.922, 6.267, 8.056], [8.298, 7.609, 10.351], [2.329, 7.808, 9.893], [2.509, 8.99, 6.002], [8.955, 9.156, 12.41], [2.26, 10.498, 5.477], [3.373, 1.506, 10.584], [4.19, 7.248, 8.273], [8.236, 1.189, 9.179], [9.948, 6.637, 5.709], [6.011, 10.142, 7.643], [7.526, 5.428, 6.015], [3.814, 7.144, 9.847], [5.747, 3.474, 6.417], [5.231, 9.376, 12.817], [4.978, 2.168, 6.957], [10.254, 10.136, 15.045], [10.354, 3.905, 12.042], [4.911, 2.234, 8.6], [9.001, 5.64, 6.564], [6.868, 7.587, 12.747], [5.216, 6.1, 6.377], [1.629, 1.094, 7.901], [0.367, 2.347, 11.894], [0.963, 3.523, 8.064], [5.127, 7.658, 12.516], [9.477, 7.049, 9.355], [5.658, 0.325, 12.365], [3.354, 2.164, 12.085], [8.286, 7.712, 11.989], [3.731, 5.576, 10.268], [6.506, 0.018, 18.025], [1.805, 2.08, 12.662], [6.573, 4.87, 8.47], [2.074, 9.091, 7.555], [7.216, 0.644, 12.879], [5.763, 0.671, 10.776], [9.822, 1.29, 12.607], [4.528, 1.406, 12.944], [8.642, 0.234, 12.144], [6.244, 4.941, 6.863], [4.938, 7.596, 6.905], [1.471, 7.997, 8.55], [6.199, 8.6, 7.177], [1.042, 6.544, 6.026], [1.518, 5.007, 5.742], [0.704, 3.779, 6.462], [9.798, 9.21, 19.639], [2.864, 1.888, 18.484], [6.369, 6.618, 21.94], [9.869, 4.095, 21.751], [6.447, 9.26, 19.63], [8.118, 5.503, 22.233], [8.114, 9.382, 23.686], [8.196, 0.047, 20.033], [6.368, 4.094, 21.749], [2.764, 7.251, 18.583], [2.868, 6.618, 21.942], [0.215, 7.883, 18.413], [4.618, 5.504, 22.232], [1.117, 0.256, 22.218], [8.121, 6.943, 23.753], [4.739, 2.764, 19.886], [9.867, 1.375, 21.932], [0.972, 2.734, 19.833], [8.126, 8.011, 19.305], [1.499, 7.586, 15.724], [4.619, 5.256, 20.043], [4.616, 9.383, 23.69], [4.618, 6.942, 23.756], [0.88, 4.891, 16.308], [6.365, 9.346, 21.737], [4.616, 4.129, 23.702], [9.868, 6.621, 21.931], [4.616, 1.687, 23.747], [9.868, 9.349, 21.735], [6.369, 8.093, 23.323], [4.458, 6.355, 18.087], [2.988, 4.748, 17.998], [2.868, 9.344, 21.736], [8.164, 6.4, 17.984], [9.805, 3.922, 19.709], [9.912, 2.736, 17.741], [9.836, 5.33, 18.258], [1.117, 5.503, 22.231], [9.868, 8.091, 23.318], [1.119, 4.13, 23.703], [1.117, 1.687, 23.749], [9.766, 10.422, 17.932], [2.868, 8.092, 23.323], [2.867, 1.37, 21.931], [4.237, 7.105, 16.21], [4.841, 1.323, 18.43], [9.868, 2.837, 23.331], [6.368, 2.836, 23.329], [1.823, 9.96, 17.401], [0.977, 1.258, 18.411], [8.116, 4.129, 23.705], [1.294, 1.554, 16.128], [2.866, 4.094, 21.747], [5.21, 5.907, 12.44], [4.23, 1.007, 16.449], [4.616, 0.254, 22.217], [1.113, 6.942, 23.753], [6.367, 1.37, 21.935], [6.381, 4.028, 19.584], [2.908, 3.677, 19.694], [8.117, 1.687, 23.751], [0.027, 8.739, 16.495], [0.876, 0.025, 20.032], [8.08, 5.273, 20.075], [1.195, 5.248, 20.004], [1.116, 9.382, 23.689], [1.33, 6.041, 18.089], [8.118, 0.257, 22.217], [6.38, 5.43, 18.036], [4.809, 0.038, 20.022], [8.057, 1.348, 18.171], [2.868, 2.836, 23.327], [2.665, 0.318, 16.102], [3.771, 7.485, 13.525], [3.017, 9.69, 14.836], [6.237, 0.949, 15.333], [8.338, 4.891, 16.283], [6.381, 2.584, 17.982], [9.844, 4.051, 16.348], [2.924, 9.184, 19.472], [8.364, 1.318, 16.125], [1.905, 4.066, 14.481], [8.848, 7.648, 16.507], [5.411, 7.879, 18.851], [3.166, 7.923, 15.102], [10.007, 1.301, 15.436], [7.744, 6.343, 14.654], [8.172, 2.732, 19.707], [10.022, 2.983, 14.881], [9.148, 6.358, 12.483]]}, "structure_after_r2SCAN": {"cell_angstrom": [10.5, 10.5, 29.0], "elements": "O O Si O Si O O O O O Si Si O O O O O O O Si O O Si O O O O O Si O O O O Si O Si O Si O O Si O O O Si O O O Si O Si Si Si Si Si O O O O O O O O O Si Si Si Si O Si O Si Hf O O O Hf Hf O O O O O O Hf Hf O O O O O O O O O O O O O O O Hf Hf O O Hf Hf O O Hf Hf O O O Hf O O Hf Hf Hf O Hf O O O O O Hf O O Hf Hf O Hf O O O O Hf Hf O O Hf Hf Ge O O Ag O O Ge Ag O Ag O O Ge Ge Ag O O O", "tags": "000100110111100000111011001101010000010101100100101111111100111110000000112212212121222121111221222222112111122221221122112121122211211112121112111111111111111111", "positions_angstrom": [[3.497, 2.172, 6.342], [4.709, 10.22, 8.669], [0.591, 2.062, 8.704], [7.497, 2.586, 9.411], [2.102, 1.363, 6.352], [1.678, 7.81, 5.244], [0.669, 2.06, 10.308], [3.559, 3.704, 12.113], [9.574, 1.588, 8.36], [8.604, 0.421, 10.542], [6.994, 4.048, 9.809], [9.562, 5.164, 11.39], [5.719, 3.931, 10.78], [1.025, 2.388, 5.687], [9.637, 4.157, 6.435], [4.038, 8.484, 5.896], [7.383, 0.137, 8.311], [5.687, 0.768, 6.502], [4.821, 7.78, 10.859], [4.511, 4.807, 11.394], [10.362, 5.93, 10.201], [10.448, 8.305, 8.977], [4.645, 1.029, 9.65], [8.153, 4.714, 10.722], [1.365, 6.654, 7.625], [8.922, 6.267, 8.056], [8.335, 7.612, 10.368], [2.336, 7.795, 9.893], [2.509, 8.99, 6.002], [8.889, 9.171, 12.465], [2.26, 10.498, 5.477], [3.354, 1.428, 10.555], [4.19, 7.248, 8.273], [8.236, 1.189, 9.179], [9.948, 6.637, 5.709], [6.011, 10.142, 7.643], [7.526, 5.428, 6.015], [3.801, 7.095, 9.827], [5.747, 3.474, 6.417], [5.529, 9.367, 12.55], [4.978, 2.168, 6.957], [11.686, 10.918, 14.988], [10.344, 3.875, 11.994], [4.911, 2.234, 8.6], [9.001, 5.64, 6.564], [6.924, 7.372, 12.723], [5.216, 6.1, 6.377], [1.629, 1.094, 7.901], [0.386, 2.334, 11.868], [0.963, 3.523, 8.064], [5.265, 7.656, 12.466], [9.491, 7.041, 9.355], [5.735, 0.406, 12.317], [3.327, 2.103, 12.05], [8.34, 7.683, 12.007], [3.686, 5.518, 10.192], [7.958, 0.898, 17.911], [1.8, 1.999, 12.624], [6.573, 4.87, 8.47], [2.074, 9.091, 7.555], [7.267, 0.781, 12.873], [5.824, 0.805, 10.735], [9.833, 1.304, 12.582], [4.529, 1.387, 12.896], [8.658, 0.261, 12.133], [6.244, 4.941, 6.863], [4.938, 7.596, 6.905], [1.471, 7.997, 8.55], [6.199, 8.6, 7.177], [1.042, 6.544, 6.026], [1.518, 5.007, 5.742], [0.704, 3.779, 6.462], [11.249, 10.14, 19.606], [4.307, 2.836, 18.354], [7.816, 7.573, 21.853], [11.316, 5.05, 21.663], [7.91, 10.165, 19.52], [9.566, 6.458, 22.145], [9.562, 10.337, 23.599], [9.61, 0.992, 19.938], [7.816, 5.049, 21.662], [4.27, 8.159, 18.462], [4.316, 7.573, 21.855], [1.66, 8.794, 18.464], [6.065, 6.459, 22.145], [2.564, 1.21, 22.131], [9.569, 7.898, 23.665], [6.163, 3.684, 19.782], [11.315, 2.33, 21.845], [2.413, 3.671, 19.727], [9.595, 8.924, 19.377], [2.782, 8.282, 16.093], [6.078, 6.206, 19.962], [6.063, 10.338, 23.603], [6.066, 7.898, 23.668], [2.3, 5.659, 16.254], [7.813, 10.301, 21.65], [6.064, 5.084, 23.614], [11.316, 7.576, 21.843], [6.063, 2.642, 23.66], [11.316, 10.304, 21.648], [7.816, 9.048, 23.236], [5.93, 7.209, 18.064], [4.404, 5.661, 17.921], [4.316, 10.299, 21.649], [9.531, 7.328, 18.015], [11.272, 4.886, 19.609], [11.338, 3.61, 17.636], [11.258, 6.297, 18.176], [2.564, 6.458, 22.144], [11.316, 9.046, 23.23], [2.566, 5.084, 23.616], [2.565, 2.642, 23.662], [11.2, 11.293, 17.865], [4.316, 9.047, 23.236], [4.315, 2.325, 21.844], [5.682, 7.694, 16.041], [6.264, 2.213, 18.321], [11.316, 3.792, 23.243], [7.815, 3.791, 23.242], [3.266, 10.849, 17.436], [2.438, 2.174, 18.32], [9.564, 5.084, 23.618], [2.747, 2.324, 15.985], [4.314, 5.049, 21.66], [4.975, 5.876, 12.491], [5.67, 1.731, 16.369], [6.064, 1.209, 22.13], [2.561, 7.897, 23.666], [7.815, 2.326, 21.847], [7.839, 4.88, 19.506], [4.32, 4.602, 19.605], [9.565, 2.642, 23.664], [1.308, 9.636, 16.556], [2.32, 0.988, 19.96], [9.501, 6.207, 19.994], [2.63, 6.183, 19.927], [2.564, 10.337, 23.602], [2.752, 6.986, 17.938], [9.565, 1.212, 22.13], [7.817, 6.206, 17.922], [6.267, 0.944, 19.914], [9.5, 2.256, 18.081], [4.315, 3.791, 23.24], [4.098, 1.056, 16.065], [4.152, 7.725, 13.72], [4.434, 10.243, 14.965], [7.802, 1.299, 15.306], [9.767, 5.772, 16.193], [7.819, 3.448, 17.895], [11.242, 4.874, 16.194], [4.409, 10.053, 19.423], [9.82, 2.108, 16.042], [3.453, 5.43, 14.347], [10.148, 8.619, 16.597], [7.1, 8.731, 18.517], [4.353, 8.505, 15.267], [11.473, 2.103, 15.34], [8.004, 6.454, 14.957], [9.631, 3.676, 19.604], [11.411, 3.776, 14.768], [9.264, 6.378, 12.485]]}, "run_times": ["melt and quench of 2 cells with the learned potential PET-MAD, 64 runs (162 atoms): 2,078 to 6,622 s each on 4 vCPUs (AMD EPYC, Intel Xeon).", "r²SCAN relaxation, 127 runs (162 atoms): 109 to 910 s each on 16 vCPUs (AMD EPYC, Intel Xeon).", "HSE06 single point, 3 runs (162 atoms): 580 to 706 s each on 16 vCPUs (AMD EPYC)."]}